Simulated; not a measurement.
{"reaction": "[GeF(H₂O)₂]⁺ + F⁻ ⇌ [GeF₂(H₂O)] + H₂O", "what": "Binding of F⁻, to give Ge(II) with 2 × fluoride, at a net charge of 0", "ligand": {"name": "fluoride", "as_a_neutral_molecule": "HF", "SMILES_without_its_movable_protons,_and_with_its_donors_numbered": "[F-:1]"}, "about": "An equilibrium in water at 25 °C and infinite dilution, of the sort that decides what wet etches, cleans and polishes dissolve and keep in solution. A complex here has one central atom, and is given in its lowest form found, with whatever number of bound waters that has. Ions and ligands are crossed to fill series, so many of these species would really precipitate, polymerise or react further, or form too slowly to be seen, and none of that is considered.", "series": ["Binding of F⁻, to give M(II) with 2 × fluoride, at a net charge of 0", "Binding of L, with a charge of −1, to give Ge(II) with 2 × L, at a net charge of 0", "Binding of F⁻, to give Ge(II) with n × fluoride, at a net charge of +2 − n"], "method": {"solvent": "There are two models of the water, both inside a continuum. The fuller one gives each solute 12 explicit outer waters, beyond any that are bound to its centre. The other has no outer waters. The continuum has no hydrogen bonds, and hydrates small or highly charged ions too weakly, so without outer waters a reaction that neutralises charge is often too favourable by many powers of ten.", "structures": "The learned potential OrbMol-v2, with a cheap continuum and corrections from DFT, searched the number of bound waters, the donors, the protons' places, the shape and the conformation. The lowest forms were then relaxed in B3LYP-D4 by PySCF, in C-PCM water with SMD's radii, with def2-SVP on H to F, def2-TZVP on heavier atoms (less the main groups' f functions), and diffuse functions on N, chalcogens and halogens. They were ranked by their free energy in ωB97M-V, the main method, less 8 kJ/mol for each bound water, which is our estimate of its gain from outer waters. The lowest was given outer waters, as were any close second and any likely form with one or two more bound waters, which may last only among outer ones. The lowest of those was then taken, by that method and the potential's vibrations, or by DFT's own where those were in doubt. It's used in every method. The model with no outer waters uses the form from which that cluster was begun, which needn't be its own lowest. Except under its clusters, a species is described below as it is with no outer waters.", "outer_waters": "The learned potential searched about 250 arrangements of the outer waters on that form, and B3LYP-D4 relaxed the whole of the likeliest cluster in which the solute keeps its protons and ligands. Its vibrations are from one-sided differences of DFT's forces, less the potential's estimate of their anharmonic error. A solute X has the chemical potential of X(H₂O)₁₂, less that of (H₂O)₁₂ at a twelfth of the liquid's concentration. One minimum so stands for the liquid's many arrangements. Bound waters may come off as it relaxes, which leaves more than 12 outer ones, and those further ones are subtracted at water's own chemical potential. The solute's conformation isn't searched again among the waters, so it may keep an inner hydrogen bond that they would really open. A free ligand, or an ion with only water's ligands, usually has the mean of two or three independent searches. Any CCSD(T) value with outer waters is ωB97M-V's, plus what CCSD(T) changes in the reaction without them, in which each proton is for this counted as H₃O⁺ less H₂O. There is none if a species has another form among the waters.", "free_energies": "All methods share the terms for nuclear motion: a rigid rotor with B3LYP-D4's unscaled harmonic vibrations, from differences of its forces, with Grimme's free-rotor entropy for modes under about 100 cm⁻¹. Small imaginary wavenumbers, which waters' nearly free turns often give, count as real. The terms include the spin's multiplicity and the symmetry number, which for a complex and its clusters is that of its donors on the nearest ideal polyhedron, halved if it's chiral and its ligand isn't. A linear complex has the whole molecule's, if that is larger. Other forms, conformers and orbital degeneracy aren't counted. Solutes are at 1 mol/L, and water is the pure liquid.", "energies": "Final energies are single points by PySCF, in the def2-TZVPD basis with density fitting, in SMD's continuum of water at 25 °C, with SMD18's radii for Br and I and at least 2 Å for each metal. Elements past Kr have def2's scalar-relativistic core potentials, and there is no other relativity, no spin–orbit coupling and no counterpoise correction. The second continuum is C-PCM, with 1.2 times the van der Waals radii (1.32 Å for H, and at least 2.4 Å for metals) and no surface tensions. The values in a vacuum are on the same structures. There most ions with two or more negative charges don't bind their last electrons, which only the basis holds in. CCSD(T) is a composite estimate of its basis limit in a vacuum, with ωB97M-V's solvation energy added: Hartree–Fock in quadruple zeta, MP2's correlation extrapolated from triple and quadruple zeta (both by PySCF), and Psi4's DLPNO-CCSD(T) less its local MP2 in triple zeta, with its normal cut-offs, but for a tight one on pairs and looser ones on triples. The bases are jun-cc-pV(n+d)Z for H, B to F and Al to Cl, cc-pwCVnZ for the d block, and aug-cc-pwCVnZ less its highest diffuse shell for the heavier p block, with core potentials from Cu on. The d block's outer cores and the heavier p block's d shells are correlated, and other cores are frozen. On 14 small reactions of ours, the local approximation was 0.014 eV (0.6% of their mean size) from canonical CCSD(T) on average, and at most 0.04 eV (3%), and bound every complex a little too weakly.", "water": "With outer waters, a water molecule's chemical potential is the step from (H₂O)₁₂ to (H₂O)₁₃, by the means of about 16 searches of each. Without them, it's that of one molecule in the continuum, at 55.34 mol/L.", "properties": "Charges, spins and Wiberg's bond orders are of ωB97M-V's orbitals in SMD, in intrinsic atomic orbitals that are built on the free atoms' Hartree–Fock orbitals. The frontier levels are that calculation's too, where the lowest empty one is often a diffuse state, and the dipole is about the centre of mass.", "tests": "Of 464 species that were searched again with twice the starts, 13 came out over 14 kJ/mol lower with outer waters, which is 2.5 powers of ten in a constant, and 13 as much higher. The largest fall was 25 kJ/mol. Of 925 searches of outer waters on ions that had several, 1 ended over 25 kJ/mol above their middle one, or the lower of two. Such a stray is left out, but wouldn't be noticed in a complex with a ligand, which nearly always has only one. In 189 reactions with no outer waters, ωB97M-V/def2-QZVPPD was 2.9 kJ/mol from the main method on average (4.2% of their free energies' mean size). In 189 reactions with no outer waters, ωB97M-V by Psi4 was 0.9 kJ/mol from the main method on average (1.3% of their free energies' mean size).", "runs": "The runs below include those on rival forms, whose warnings needn't apply to the forms that are used."}, "results": [{"model": "with 12 outer waters", "equation": "[GeF(H₂O)₂]⁺ + F⁻ ⇌ [GeF₂(H₂O)] + H₂O", "known_error": "Against 553 binding constants that were measured, or follow from measured constants, ωB97M-V's values with 12 outer waters were 2.5 powers of ten off on average (50% of their mean size), with a mean error of +1.8. The other methods' average misses were: PBE0-D3(BJ) 3.3, r²SCAN-D4 2.9, CCSD(T) 2.5 (on 131). Between like-charged cases that differ only in the ion or the ligand, the 2741 changes were off by 67% of their measured mean size, and 92% of the 1754 of a power of ten or more had the right sign. Within one oxidation state, the 2708 changes were off by 67% of their measured mean size, and 92% of the 1736 of a power of ten or more had the right sign. The check of ωB97M-V, whose marks were 2 powers of ten, 50% and 85%, was missed. For the 270 with a ligand that we class, like this one, as binding by one donor, the mean error was +0.3, with a standard deviation of 1.9. For the 47 with this case's charges, the mean error was +0.0, with a standard deviation of 2.1. For the 44 with this ligand, the mean error was +0.1, with a standard deviation of 1.5. Too few have this ion to give an error for those.", "scatter": "Independent searches of one solute's outer waters scatter by about 6 kJ/mol, which here is a standard deviation of about 1.5 in the value.", "log₁₀ K of binding": {"ωB97M-V": 5.7, "PBE0-D3(BJ)": 5.3, "r²SCAN-D4": 4.7, "CCSD(T)": 7.0}, "agreement": "The 4 methods agree in sign, and span 2.3, or 40% of ωB97M-V's value. They share the structures and the model of the water, whose errors aren't in that spread."}, {"model": "with no outer waters", "equation": "[GeF(H₂O)₂]⁺ + F⁻ ⇌ [GeF₂(H₂O)] + H₂O", "known_error": "Against 553 binding constants that were measured, or follow from measured constants, ωB97M-V's values with no outer waters were 9.3 powers of ten off on average (185% of their mean size), with a mean error of +9.3. The other methods' average misses were: PBE0-D3(BJ) 10.0, r²SCAN-D4 10.1, LC-ωPBE-D3(BJ) 10.4, CCSD(T) 9.1 (on 188). Between like-charged cases that differ only in the ion or the ligand, the 2741 changes were off by 121% of their measured mean size, and 93% of the 1754 of a power of ten or more had the right sign. Within one oxidation state, the 2708 changes were off by 120% of their measured mean size, and 93% of the 1736 of a power of ten or more had the right sign. The check of ωB97M-V, whose marks were 2 powers of ten, 50% and 85%, was missed. For the 270 with a ligand that we class, like this one, as binding by one donor, the mean error was +6.9, with a standard deviation of 5.1. For the 47 with this case's charges, the mean error was +7.4, with a standard deviation of 4.2. For the 44 with this ligand, the mean error was +14.4, with a standard deviation of 3.7. Too few have this ion to give an error for those.", "log₁₀ K of binding": {"ωB97M-V": 24.1, "PBE0-D3(BJ)": 24.4, "r²SCAN-D4": 25.6, "LC-ωPBE-D3(BJ)": 24.0, "CCSD(T)": 25.5}, "agreement": "The 5 methods agree in sign, and span 1.6, or 7% of ωB97M-V's value. They share the structures and the model of the water, whose errors aren't in that spread.", "in_another_continuum": {"ωB97M-V in C-PCM": 27.8}}], "free_energy's_parts_kJ_per_mol": {"ωB97M-V energy in a vacuum": -736.0, "ωB97M-V SMD solvation": 600.8, "B3LYP-D4 nuclear motion, with spin and symmetry": -2.7, "total with no outer waters": -137.8, "ωB97M-V change to the model with outer waters": 105.2, "total with 12 outer waters": -32.6}, "second_search": {"about": "The species were searched again, with twice the starts and other random numbers, and their outer waters once more. The record's other values are the first search's.", "equation": "[GeF(H₂O)₃]⁺ + F⁻ ⇌ [GeF₂(H₂O)₂] + H₂O", "ωB97M-V's log₁₀ K of binding": {"with 12 outer waters": 3.9, "with no outer waters": 22.6}, "ωB97M-V_free_energy_above_the_first_search's_form_with_no_outer_waters_kJ_per_mol": {"[GeF(H₂O)₂]⁺": 3.7, "F⁻": 0.0, "[GeF₂(H₂O)]": 12.2}}, "species": [{"species": "[GeF(H₂O)₂]⁺", "spin": "singlet", "coordination_number": 3, "shape": "trigonal pyramidal", "bonds_to_the_centre": [{"donor": "F", "B3LYP-D4_lengths_Å": [1.813], "ωB97M-V_bond_orders": [0.67]}, {"donor": "H₂O", "B3LYP-D4_lengths_Å": [2.092, 2.093], "ωB97M-V_bond_orders": [0.45, 0.45]}], "ωB97M-V_charges_e": {"Ge": 1.1, "F": -0.6, "H₂O, on average": 0.25}, "most_positive_proton": {"on": "O", "ωB97M-V_charge_e": 0.454, "B3LYP-D4_bond_length_Å": 0.976}, "ωB97M-V_levels_eV": {"highest filled": -10.818, "lowest empty": 0.732}, "ωB97M-V_dipole_D": 9.63, "ωB97M-V_SMD_solvation_energy_kJ_per_mol": -349.7, "CCSD_T1_diagnostic": 0.0132, "B3LYP-D4_zero_point_energy_kJ_per_mol": 134.0, "symmetry_number": 1, "searched": {"relaxations by the learned potential": 132, "constitutions ranked by DFT": 6, "forms that DFT began to relax": 6}, "other_forms": [{"form": "[GeF(H₂O)₃]⁺", "spin": "singlet", "shape": "seesaw", "donors": {"F": 1, "H₂O": 3}, "free_energy_above_it_with_no_outer_waters_kJ_per_mol": {"ωB97M-V": 4.2, "PBE0-D3(BJ)": 4.3, "r²SCAN-D4": 1.1, "LC-ωPBE-D3(BJ)": 8.6}}, {"form": "[GeF(H₂O)₄]⁺", "spin": "singlet", "shape": "square pyramidal", "donors": {"F": 1, "H₂O": 4}, "free_energy_above_it_with_no_outer_waters_kJ_per_mol": {"ωB97M-V": 20.3, "PBE0-D3(BJ)": 19.9, "r²SCAN-D4": 16.4, "LC-ωPBE-D3(BJ)": 28.7}}], "forms_compared_with_outer_waters": {"about": "Each is from its own search, and as DFT left it. Their free energies are by ωB97M-V and the learned potential's vibrations, and are unsure by about 10 kJ/mol. ", "forms": [{"form": "[GeF(H₂O)₂]⁺", "spin": "singlet", "shape": "trigonal pyramidal", "donors": {"F": 1, "H₂O": 2}, "free_energy_kJ_per_mol": 0}, {"form": "[GeF(H₂O)₃]⁺", "spin": "singlet", "shape": "seesaw", "donors": {"F": 1, "H₂O": 3}, "free_energy_kJ_per_mol": 3}]}, "its_clusters_with_outer_waters": [{"hydrogen_bonds_given_to_the_outer_waters": 4, "hydrogen_bonds_taken_from_them": 1, "ωB97M-V_charge_on_them_e": 0.42, "B3LYP-D4_bonds_to_the_centre_Å": {"F": [1.853], "H₂O": [2.009, 2.013]}, "ωB97M-V_chemical_potential_less_that_with_no_outer_waters_kJ_per_mol": -30.9}]}, {"species": "F⁻", "spin": "singlet", "ωB97M-V_most_negative_donor's_charge_e": -1.0, "ωB97M-V_levels_eV": {"highest filled": -10.196, "lowest empty": 3.901}, "ωB97M-V_dipole_D": 0.0, "ωB97M-V_SMD_solvation_energy_kJ_per_mol": -358.7, "CCSD_T1_diagnostic": 0.0207, "B3LYP-D4_zero_point_energy_kJ_per_mol": 0.0, "symmetry_number": 1, "its_clusters_with_outer_waters": [{"hydrogen_bonds_given_to_the_outer_waters": 0, "hydrogen_bonds_taken_from_them": 5, "ωB97M-V_charge_on_them_e": -0.36, "ωB97M-V_chemical_potential_less_that_with_no_outer_waters_kJ_per_mol": -73.5}, {"hydrogen_bonds_given_to_the_outer_waters": 0, "hydrogen_bonds_taken_from_them": 4, "ωB97M-V_charge_on_them_e": -0.35, "ωB97M-V_chemical_potential_less_that_with_no_outer_waters_kJ_per_mol": -68.4}, {"hydrogen_bonds_given_to_the_outer_waters": 0, "hydrogen_bonds_taken_from_them": 4, "ωB97M-V_charge_on_them_e": -0.33, "ωB97M-V_chemical_potential_less_that_with_no_outer_waters_kJ_per_mol": -70.5}]}, {"species": "[GeF₂(H₂O)]", "spin": "singlet", "coordination_number": 3, "shape": "trigonal pyramidal", "bonds_to_the_centre": [{"donor": "F", "B3LYP-D4_lengths_Å": [1.841, 1.845], "ωB97M-V_bond_orders": [0.62, 0.62]}, {"donor": "H₂O", "B3LYP-D4_lengths_Å": [2.155], "ωB97M-V_bond_orders": [0.39]}], "ωB97M-V_charges_e": {"Ge": 1.04, "F, on average": -0.63, "H₂O": 0.22}, "most_positive_proton": {"on": "O", "ωB97M-V_charge_e": 0.444, "B3LYP-D4_bond_length_Å": 0.975}, "ωB97M-V_levels_eV": {"highest filled": -10.01, "lowest empty": 0.964}, "ωB97M-V_dipole_D": 6.65, "ωB97M-V_SMD_solvation_energy_kJ_per_mol": -76.7, "CCSD_T1_diagnostic": 0.0146, "B3LYP-D4_zero_point_energy_kJ_per_mol": 72.9, "symmetry_number": 1, "searched": {"relaxations by the learned potential": 132, "constitutions ranked by DFT": 5, "forms that DFT began to relax": 6}, "other_forms": [{"form": "[GeF₂(H₂O)₂]", "spin": "singlet", "shape": "seesaw", "donors": {"F": 2, "H₂O": 2}, "free_energy_above_it_with_no_outer_waters_kJ_per_mol": {"ωB97M-V": 14.3, "PBE0-D3(BJ)": 14.6, "r²SCAN-D4": 11.9, "LC-ωPBE-D3(BJ)": 18.5}}], "B3LYP-D4_harmonic_wavenumbers_cm⁻¹": "130 163 180 238 270 472 496 533 647 1577 3699 3778", "B3LYP-D4_atoms_Å": "Ge 0.000 0.000 0.000; F 0.504 -1.098 -1.389; F -0.333 1.420 -1.129; O -2.001 -0.739 -0.304; H -2.676 -0.337 0.272; H -2.342 -0.660 -1.215", "its_clusters_with_outer_waters": [{"hydrogen_bonds_given_to_the_outer_waters": 2, "hydrogen_bonds_taken_from_them": 3, "ωB97M-V_charge_on_them_e": 0.11, "B3LYP-D4_bonds_to_the_centre_Å": {"F": [1.87, 1.896], "H₂O": [1.985]}, "ωB97M-V_chemical_potential_less_that_with_no_outer_waters_kJ_per_mol": -5.5}], "the_first_cluster's_B3LYP-D4_atoms_Å": "Ge 0.000 0.000 0.000; F 0.655 -1.433 -1.006; F -0.208 1.040 -1.572; O -1.848 -0.702 -0.184; H -2.449 -0.684 0.649; H -2.437 -0.437 -0.971; O -1.428 0.115 -3.880; H -1.325 0.635 -4.712; H -0.882 0.555 -3.198; O -1.151 1.538 -6.224; H -1.958 2.023 -6.458; H -0.992 0.954 -6.982; O -4.044 2.430 -1.049; H -3.155 2.852 -1.109; H -3.919 1.548 -1.468; O -2.759 -3.994 -2.288; H -2.000 -3.430 -2.593; H -2.480 -4.352 -1.432; O -4.881 -2.367 -1.983; H -4.135 -3.017 -2.104; H -5.571 -2.632 -2.611; O -3.466 -0.056 -2.112; H -2.883 -0.018 -2.908; H -4.044 -0.854 -2.195; O -7.021 0.267 1.051; H -6.255 0.873 1.196; H -7.469 0.613 0.264; O -5.564 -2.081 0.720; H -6.161 -1.297 0.760; H -5.359 -2.200 -0.235; O -1.480 3.466 -1.321; H -1.132 3.899 -0.526; H -0.966 2.635 -1.397; O -0.690 -2.467 -3.167; H -0.992 -1.617 -3.560; H -0.171 -2.179 -2.388; O -3.464 -0.686 1.808; H -3.859 0.218 1.790; H -4.192 -1.265 1.461; O -4.724 1.745 1.450; H -4.708 2.514 2.039; H -4.441 2.074 0.549"}], "run_times": ["a search by a learned potential (OrbMol-v2, with a cheap continuum), with single points and forces by B3LYP-D4 in C-PCM water in PySCF, 2 runs (9 to 14 atoms): 72 to 173 s each on 8 vCPUs (AMD EPYC).", "relaxation of the likeliest forms by B3LYP-D4 in C-PCM water, in PySCF, 2 runs (14 atoms): 259 to 345 s each on 8 vCPUs (Intel Xeon).", "a search by a learned potential (OrbMol-v2, with a cheap continuum), with single points by B3LYP-D4 in C-PCM water in PySCF (3 atoms): 18 s on 8 vCPUs (AMD EPYC).", "relaxation of the likeliest forms by B3LYP-D4 in C-PCM water, in PySCF, 3 runs (3 to 9 atoms): 17 to 303 s each on 4 vCPUs (AMD EPYC).", "vibrations by B3LYP-D4 in C-PCM water, in PySCF, 11 runs (3 to 14 atoms): 5 to 311 s each on 4 vCPUs (AMD EPYC, Intel Xeon).", "def2-TZVPD single points in PySCF, in four functionals in SMD water, and in ωB97M-V also in C-PCM and a vacuum, 18 runs (1 to 14 atoms): 8 to 245 s each on 4 vCPUs (AMD EPYC).", "a search of outer waters by a learned potential (OrbMol-v2, with a cheap continuum), 13 runs (37 to 50 atoms): 264 to 1,104 s each on 32 vCPUs (AMD EPYC, Intel Xeon).", "relaxation with outer waters by B3LYP-D4 in C-PCM water, in PySCF, 13 runs (37 to 50 atoms): 219 to 1,428 s each on 16 vCPUs (AMD EPYC, Intel Xeon).", "def2-TZVPD single points in PySCF, in three functionals in SMD water, 9 runs (42 to 50 atoms): 477 to 840 s each on 16 vCPUs (AMD EPYC, Intel Xeon).", "vibrations with outer waters by B3LYP-D4 in C-PCM water, in PySCF, 9 runs (37 to 47 atoms): 558 to 1,822 s each on 32 vCPUs (AMD EPYC).", "single point by B3LYP-D4 in C-PCM water, in PySCF (1 atoms): 10 s on 4 vCPUs (AMD EPYC).", "def2-TZVPD single points in PySCF, in three functionals in SMD water, 4 runs (37 atoms): 484 to 528 s each on 8 vCPUs (AMD EPYC).", "a search by a learned potential (OrbMol-v2, with a cheap continuum), with single points and forces by B3LYP-D4 in C-PCM water in PySCF, 2 runs (9 to 14 atoms): 69 to 107 s each on 16 vCPUs (Intel Xeon)."]}